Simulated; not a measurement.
{"formula": "BaRh12B6", "space_group": "R-3m", "property": "plasma frequency and Fermi velocity", "method": {"name": "r²SCAN", "program": "The DFT code and BoltzTraP2 26.3.1", "known_error": "In our tests on 28 metals, its plasma frequencies missed the measured ones by 13% in the median and were mostly too high, most of all in the magnets Fe and FeSn, at 1.7 and 2.6 times the measured."}, "notes": ["BoltzTraP2 interpolated the bands from 5761 irreducible k-points. The sums over the Fermi surface are at 300 K, without spin–orbit coupling. The plasma frequency is Drude's, unscreened. All electrons are taken to have one mean free path λ, which isn't calculated. Correlations that make electrons heavier are left out."], "values": {"plasma_frequency_eV": 3.13, "rms_fermi_velocity_1e5_m_per_s": 2.48, "resistivity_times_mean_free_path_1e-16_ohm_m2": 14.1, "lowest_plasma_frequency_eV": 2.9, "highest_plasma_frequency_eV": 3.55, "resistivity_times_mean_free_path_along_best_axis_1e-16_ohm_m2": 12.1, "resistivity_times_mean_free_path_along_worst_axis_1e-16_ohm_m2": 15.4}, "structure": {"cell": {"a": 10.219, "c": 8.08}, "sites": [["Ba", "3a", 0, 0, 0], ["Rh", "18g", 0.3658, 0, 0.5], ["Rh", "18h", 0.0898, 0.9102, 0.3669], ["B", "18h", 0.1437, 0.8563, 0.6249]], "relaxed_in": "r²SCAN", "starting_structure": "a calculated one from the Alexandria database"}, "ground_state": {"method": "r²SCAN", "program": "dft", "energy_above_hull_meV_per_atom": 0, "magnetic_order": "none"}, "notes_on_the_results": {"notes": ["The plasma frequency is 2.90 eV in the ab plane and 3.55 along c, with a root mean square of 3.13. On their own k-mesh, these sums have 0.78 states per eV and atom at the Fermi level.", "The resistivity times λ is 15.4 × 10⁻¹⁶ Ω m² in the ab plane and 12.1 along c, with a harmonic mean of 14.1."]}, "run_times": {"this_property": ["r²SCAN single point with band energies, 20 runs (19 atoms, 6×6×6 k-mesh): from 15 s (bands at 44 k-points) to 79 s (bands at 682 k-points) on 16 vCPUs, summing to 13 min.", "BoltzTraP2, band interpolation and Boltzmann transport, 5 runs (19 atoms, 12 bands): from 4 s (44 irreducible k-points) to 40 s (2,045 irreducible k-points) on 4 vCPUs (Intel Xeon), summing to 60 s.", "BoltzTraP2, band interpolation and Boltzmann transport (19 atoms, 12 bands, 5,761 irreducible k-points): 2.1 min on 32 vCPUs (AMD EPYC).", "Together these used 4.5 vCPU-hours."]}}